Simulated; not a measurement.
{"formula": "Li5NbO5", "space_group": "C2/m", "property": "electric field gradients and quadrupole couplings", "method": {"name": "r²SCAN", "program": "dft", "known_error": "In our tests on 74 crystals, 83 quadrupole couplings of various elements lay typically 10% from the measured ones, and within 25% four times in five, though small ones can be far off."}, "notes": ["The gradients are for atoms at rest. Vzz is the tensor's principal value of largest size. A coupling is the size of eQVzz/h, for the isotope's tabulated quadrupole moment Q (Stone, IAEA, INDC(NDS)-0833, 2021). A site's number counts its element's sites in the structure's order.", "The remaining notes are on the crystal's structure and ground state.", "In a wide-gap oxide of Ti, V, Nb, Ta, Mo or W, the gap in r²SCAN is typically 0 to 15% below the measured edge of absorption, by our tests."], "caution": "Some of these results are doubtful; see the notes after them.", "values": {"sites": {"Li1": {"Vzz_1e21_V_per_m2": 0.47, "asymmetry": 0.37, "isotope": "7Li", "quadrupole_coupling_size_MHz": 0.45, "highest_NQR_line_MHz": 0.23}, "Li2": {"Vzz_1e21_V_per_m2": 0.088, "asymmetry": 0.58, "isotope": "7Li", "quadrupole_coupling_size_MHz": 0.085, "highest_NQR_line_MHz": 0.045}, "Li3": {"Vzz_1e21_V_per_m2": 0.108, "asymmetry": 0.99, "isotope": "7Li", "quadrupole_coupling_size_MHz": 0.104, "highest_NQR_line_MHz": 0.06}, "Nb": {"Vzz_1e21_V_per_m2": 7.99, "asymmetry": 0.26, "Vzz_axis": "along b (towards a neighbouring O)", "isotope": "93Nb", "quadrupole_coupling_size_MHz": 61.8, "highest_NQR_line_MHz": 10.2}, "O1": {"Vzz_1e21_V_per_m2": 1.3, "asymmetry": 0.92, "isotope": "17O", "quadrupole_coupling_size_MHz": 0.803, "highest_NQR_line_MHz": 0.215}, "O2": {"Vzz_1e21_V_per_m2": 1.66, "asymmetry": 0.6, "isotope": "17O", "quadrupole_coupling_size_MHz": 1.02, "highest_NQR_line_MHz": 0.29}, "O3": {"Vzz_1e21_V_per_m2": -1.45, "asymmetry": 0.3, "isotope": "17O", "quadrupole_coupling_size_MHz": 0.899, "highest_NQR_line_MHz": 0.265}}}, "structure": {"cell": {"a": 9.672, "b": 4.01, "c": 5.787, "beta": 108.76}, "sites": [["Li", "2a", 0, 0, 0], ["Li", "4i", 0.2875, 0, 0.1555], ["Li", "4i", 0.3091, 0, 0.6384], ["Nb", "2c", 0, 0, 0.5], ["O", "2d", 0, 0.5, 0.5], ["O", "4i", 0.1462, 0, 0.3263], ["O", "4i", 0.1576, 0, 0.8179]], "relaxed_in": "r²SCAN", "starting_structure": "a calculated one from the Materials Project"}, "ground_state": {"method": "r²SCAN", "program": "dft", "energy_above_hull_meV_per_atom": 10, "magnetic_order": "none"}, "notes_on_the_results": {"notes": ["By Löwdin's projections, Nb's d orbitals hold 3.15 electrons, and dxy + dx²−y² − (dxz + dyz)/2 − dz² is +0.07, with z along the axis of Vzz. These counts move charge from anions to cations, so they compare only between sites with like neighbours, and to about 0.03 electron. A positive imbalance makes Vzz more positive, but uneven p orbitals, which aren't counted, often outweigh it.", "Where the asymmetry is near 1, Vzz's sign and axis say little.", "The remaining notes are on the crystal's structure and ground state.", "Learned potentials relaxed some other structures of this formula and put them higher, and DFT didn't calculate them, so one may still be lower."]}, "run_times": {"this_property": ["r²SCAN single point with electric field gradients (11 atoms, 392 k-points): 9 s on 4 vCPUs (AMD EPYC).", "r²SCAN single point (11 atoms, 392 k-points): 9 s on 4 vCPUs (AMD EPYC).", "Together these used 72 vCPU-seconds."]}}